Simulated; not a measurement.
{"formula": "FeSi", "space_group": "P2_13", "property": "dilute substitutional solute", "of": {"solute": "As"}, "method": {"name": "r²SCAN supercell, relaxed in a fixed cell and corrected for its strain", "program": "dft", "known_error": "In pure non-magnetic metals, plain r²SCAN missed 22 measured heats of solution by 0.13 eV on average and up to 0.5, 32 changes of volume by 0.6 Å³ and up to 3.8, with transition metals' the worst, and 18 bindings with a vacancy by 0.07 eV and up to 0.2, and all three heats at saturation were 0.3 to 0.7 eV too high; no compound was checked; no magnet was checked in this functional."}, "notes": ["One atom of As took the place of one of Si or Fe in an antiferromagnetic supercell of 80 atoms that repeats every 9.8 Å, and the atoms were relaxed in the fixed cell. Each of four unlike sites was calculated.", "The remaining notes are on the crystal's structure and ground state.", "r²SCAN can give a metal moments that are too large, or that the real one lacks, and can choose the wrong order."], "caution": "Some of these results are doubtful; see the notes after them.", "structure": {"cell": {"a": 4.445}, "sites": [["Fe", "4a", 0.1109, 0.1109, 0.1109], ["Si", "4a", 0.4052, 0.4052, 0.4052]], "relaxed_in": "r²SCAN", "starting_structure": "a calculated one from the Materials Project"}, "values": {"replaces": "Si", "heat_of_solution_from_its_element_eV": 0.75, "chemical_potential_of_the_replaced_atom_for_that_heat_from_its_element_eV": -0.4, "heat_of_solution_at_saturation_eV": 0.86, "change_of_volume_Å3_per_solute_atom": 2.9}, "ground_state": {"method": "r²SCAN", "program": "dft", "energy_above_hull_meV_per_atom": 0, "magnetic_order": "antiferromagnetic", "kind_of_order_is_decided_in_this_method": false}, "notes_on_the_results": {"notes": ["Its heat of solution on Si is 0.75 eV, counted from black As (space group Cmce, not its usual form). That is for the growth of the host that favours the solute most, with a chemical potential, counted from the element at 0 K, of −0.40 eV for Si, in equilibrium with solid Fe₃Si from our own calculations. The heat would be 0.77 eV on Si, 3.17 eV on Fe and 3.32 eV on Fe, in the growth that favours each. So those differences needn't be site preferences. The As prefers the site of Si to that of Fe by 2.52 eV where the host is grown poorest in Si, and the site of Si to that of Fe by 2.32 eV where it is poorest in Fe. At saturation the heat on Si is 0.86 eV, with chemical potentials, counted from the elements at 0 K, of −0.14 eV for As and −0.43 eV for Si, in equilibrium with solid Fe₅Si₃ from the Materials Project and solid FeAs₂ from the Materials Project. The higher the heat at saturation, the less dissolves.", "With the As on Si, relaxing moves the nearest atoms: 7 Fe by 0.01 Å outwards on average; 2 Si by 0.07 Å outwards. The As ends 0.03 Å off the site, and as nearest neighbours has 7 Fe at 2.29 to 2.50 Å and 3 Si at 2.72 to 2.81 Å. By the cell's stress and the host's bulk modulus, each atom of As would swell the crystal by 2.9 Å³, or 27% of a mean atom's volume. The As has next to no moment.", "On Si the As would change the volume by +3.0 Å³, and has 7 Fe at 2.28 to 2.50 Å and 1 Si at 2.75 Å. On Fe it would change the volume by +5.3 Å³, and has 5 Fe at 2.41 to 2.77 Å and 7 Si at 2.51 to 2.71 Å.", "With the As on Fe, a check fails. It changes the moments of atoms over 5.0 Å away by up to 0.4 μB, so the supercell has left the crystal's magnetic state. That bears only on a much dearer site's figure.", "No site between the atoms was calculated. Each cell was relaxed again after the As had been pushed 0.3 Å off its place, so that no symmetry could hold it. That gained no more than 0.02 eV. A lower form may still have been missed. Zero-point motion and the entropy of vibrations are left out.", "The remaining notes are on the crystal's structure and ground state.", "The magnetic order is undecided, since the lowest states are too close to rank with confidence.", "In its magnetic order, a distortion strains the crystal by up to 1.5% and shifts atoms by up to 0.05 Å, which is averaged out in the structure that is given."]}, "run_times": {"this_property": ["Choice of a supercell: 2 s on 16 vCPUs (Intel Xeon).", "r²SCAN single point (16 atoms, 900 k-points, spin-polarised): 93 s on 16 vCPUs (AMD EPYC).", "r²SCAN single point, 6 runs (spin-polarised): from 78 s (16 atoms, 900 k-points) to 18 min (80 atoms, 180 k-points) on 16 vCPUs (AMD EPYC), summing to 68 min.", "r²SCAN relaxation in a fixed cell, 12 runs (80 atoms, 3×3×3 k-mesh, spin-polarised): from 3.5 min (4 steps) to 7.9 min (9 steps) on 16 vCPUs, summing to 63 min.", "Together these used 35 vCPU-hours.", "Its runs, timed or not, include those on the perfect crystal, but not any shared ones behind its elements' energies and its competing phases."]}}